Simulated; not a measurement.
{"step": "Ir(hfac)(CO)2* → Ir(CF3C(O)CC(CF3)O)(CO)2* + H*", "covered_by": "CH3*, 10 in the cell, or 5.5 a nm²", "abbreviations": {"hfac": "hexafluoroacetylacetonate, C5HO2F6"}, "face": "Ir(211)", "about": "Part of a network of reactions for the thermal atomic layer deposition of Ir on itself. The slab was cut from the crystal at rev-vdW-DF2's lattice (a = 3.859 Å), and is 8.5 Å thick, with its lowest 50% of atoms held. It has (111) terraces three atoms wide, between (100) steps. In rev-vdW-DF2's tests of this slab with Cl, CO and an adatom, a finer k-mesh than the energies' moved an energy of adsorption by up to 0.008 eV (0.4%), a wider cell (where the site was the same) by 0.009 eV (0.5%), and more held layers by 0.02 eV (1.2%), where the percentages are of those energies' mean size.", "method": "Plane-wave PAW DFT in our DFT code. rev-vdW-DF2 made the structures and vibrations, from starts that learned potentials proposed, and r²SCAN+rVV10, optB88-vdW and RPBE are single points on those structures. optB88-vdW is close kin to rev-vdW-DF2, so their agreement shows little. RPBE has no dispersion, so it binds large fragments too weakly, to the slab and to each other. A star marks what is adsorbed. Energies are electronic, with no zero-point energy unless they say so. PET-MAD ran with D3 dispersion. The slab is Ir120, with its lowest 60 atoms held, in a cell of 1.82 nm² by 27.5 Å, with a dipole correction. Its k-mesh is 2×2 shifted for structures and 2×2 shifted for energies, which are extrapolated from a Gaussian smearing of 0.2 eV. Each energy had a search for lower electronic states. rev-vdW-DF2's also tested for a magnet, and the other methods have spin only where it found one. In a bond or a structure the slab's atoms are marked (s) and the layer's (l), and z is from the slab's highest atom under the layer alone. Atoms count as bonded within 1.22 times the sum of their covalent radii plus 0.1 Å, and hollows of different stacking aren't told apart. Wavenumbers are with the slab held still, so by the reduced mass the stretch of a bond to one of its atoms is too low, by up to about half where that atom is much the lighter. The layer is held still too, so the stretch of a heavy atom's bond to one of its light atoms can be several times too low. The layer's copies are spectators, and whatever the equation names is added to them. Every structure has that same count, which stay whole on the slab but are arranged anew, and its energy is taken against the layer alone, as its own search arranged it, which needn't be the lowest way. What is added can squeeze the spectators into the rest of a small cell, which can cost more than on a wide face at this coverage. Only a metal atom that is added, bare or in a complex, may bond to spectators, and not if one of its ligands is their like. Any other bond to one counts as another species, and so as another step. Whether such a layer would form, or last at a process's temperature, isn't tested here. Each reactant and product is at its lowest found, in a cell of its own with the whole layer. But Ir(hfac)(CO)2* was sought by landing the free molecule, so a lower form may lie behind a barrier. A path may pass through such a form, and the values still count from the given one.", "the_layer_alone_in_rev-vdW-DF2": {"copies_by_their_bonds": {"C to 1 Ir": 8, "C to 2 Ir; H to 1 Ir": 2}}, "search": "The learned potential PET-MAD began 18 scans and 40 guesses with the bonds half made, tried tops in 64 further arrangements of the spectators, and refined the lowest. DFT tried 1 of its lowest paths, and a lower one may exist. Moves between sites, of the spectators too, are taken to be faster than the step.", "known_errors": ["Against 15 barriers of small molecules on Ru, Rh, Ir and NiAl, derived from measurements (three are those of functionals that match molecular beams, one of them RPBE), the mean absolute error was 0.41 eV (46% of the mean size) in rev-vdW-DF2, 0.50 (55%) in r²SCAN+rVV10, 0.35 (39%) in optB88-vdW and 0.16 (18%) in RPBE. On average rev-vdW-DF2 put the 7 from the gas 0.56 eV (77%) too low, the 5 splittings on the surface 0.29 eV (31%) too low and the 3 recombinations 0.28 eV (22%) too high. In rev-vdW-DF2, 29 differences between them of over 0.2 eV (0.87 on average) were 58% off, and 86% had the right sign. So rev-vdW-DF2 missed our pass mark (0.2 eV and 25%, with differences under 50% off and 85% right in sign). RPBE met it. Trends between faces are barely tested. No measured case had a halogen, a precursor or a large ligand, or was on Mo or a silicide.", "In all 26 whole reactions that were checked against tabulated enthalpies (of metal halides, carbonyls and RuO₄), all four methods put the way from the gaseous precursor to the film too far uphill, by a mean 1.6 to 1.9 eV a molecule (47% to 57% of the mean size). Their spread doesn't show this error, and how it's shared among the steps is unknown.", "That check is of clean faces. Among spectators only two values were checked, water's binding among O on Ru and CO's barrier to burning among O on Rh (with 0.44 of a layer, against the measured 0.5), and the mean absolute error was 0.18 eV (20% of the mean size) in rev-vdW-DF2, 0.33 (37%) in r²SCAN+rVV10, 0.18 (21%) in optB88-vdW and 0.27 (30%) in RPBE. These are too few for a pass.", "A lower arrangement may exist. A fragment that is no step's reactant has seldom had such a start.", "Of 161 random states and tops on covered faces, a search twice as long from another seed found one lower by over 0.1 eV for 29 (18%), by 1.12 eV at most, and only a higher one for 25. It found one for 1 of the 2 that had none.", "In 14 random cases with no spin in the narrower cells, VASP's r²SCAN+rVV10 gave the saddles' heights over their two ends within 0.008 eV of this program's on average (1.0% of their mean size), and 0.04 eV at worst."], "outcome": "The top is a saddle that was converged on DFT's forces, with a negative curvature along its mode. DFT relaxations from its two sides gave the structures before and after it. Those could stop at 0.05 eV/Å, so either may be a shelf and no true minimum.", "top_above_the_reactants_eV": {"covered": {"rev-vdW-DF2": 0.77, "r²SCAN+rVV10": 0.88, "optB88-vdW": 0.79, "RPBE": 0.48, "range": "0.40 eV, 55% of their mean size (0.11 eV without RPBE)"}, "clean": {"rev-vdW-DF2": 1.58, "r²SCAN+rVV10": 1.57, "optB88-vdW": 1.64, "RPBE": 1.69}}, "top_above_the_free_molecule_eV": {"covered": {"rev-vdW-DF2": -1.88, "r²SCAN+rVV10": -2.51, "optB88-vdW": -1.92, "RPBE": 1.43, "range": "3.94 eV, 204% of their mean size (0.63 eV without RPBE)", "signs": "differ, but only by RPBE's"}, "clean": {"rev-vdW-DF2": -2.62, "r²SCAN+rVV10": -3.44, "optB88-vdW": -2.48, "RPBE": 0.05}}, "rise_of_the_top_from_the_clean_face_eV": {"rev-vdW-DF2": 0.75, "r²SCAN+rVV10": 0.93, "optB88-vdW": 0.57, "RPBE": 1.38, "range": "0.81 eV, 89% of their mean size (0.36 eV without RPBE)", "signs": "agree"}, "entrance": "PET-MAD pressed the molecule through the layer onto the slab and lifted it off in several ways, and DFT relaxed only the highest point of the lowest one or two, with the height of its centre held and springs that keep its bonds from stretching far, which can raise it. A point whose layer then moved by over 0.8 Å is passed over, so the easiest way in may be lower. It lay 3.5 Å from the slab, and at -0.50 eV against the free molecule in rev-vdW-DF2. So no clear barrier over the gas was seen, but the potential may hide one further in.", "rates": {"about": "By transition-state theory, at kT/h over the highest in free energy of the top and the two sides, with no tunnelling, diffusion or count of equivalent paths. Where two fragments meet, a constant is per site, and is to be multiplied by both coverages. The adsorbate's atoms vibrate harmonically on a rigid slab, with imaginary modes and those under 50 cm⁻¹ raised to that, which understates the entropy of what is loosely bound. They leave out the layer's own vibrations and the entropy of its arrangements. The products apart have no energy here, so no rise to them is counted.", "°C": [200, 300, 400], "forward": {"rev-vdW-DF2_zero_point_change_to_the_top_eV": -0.15, "rev-vdW-DF2_prefactor_over_the_top_at_300_°C_per_s": "1.1e+13", "log10_rate_constant_per_s": {"rev-vdW-DF2": [6.4, 7.6, 8.5], "r²SCAN+rVV10": [5.2, 6.6, 7.7], "optB88-vdW": [6.2, 7.5, 8.4], "RPBE": [9.5, 10.2, 10.7], "range": [4.3, 3.6, 3.0], "range_without_RPBE": [1.2, 1.0, 0.8]}}, "from_the_gas": {"about": "Of an ideal gas that is trapped at every collision, and then either leaves or takes this step, on 15 sites a nm². It assumes a free way to where the path begins, which may be a ready hole in the layer, so the real chance may be orders of magnitude lower.", "collisions_per_site_and_s_at_10_Pa": [3800.0, 3400.0, 3200.0], "log10_chance_per_collision_if_the_way_in_is_free": {"rev-vdW-DF2": [0.0, 0.0, 0.0], "r²SCAN+rVV10": [0.0, 0.0, 0.0], "optB88-vdW": [0.0, 0.0, 0.0], "RPBE": [-19.9, -17.4, -15.6], "range": [19.9, 17.4, 15.6], "range_without_RPBE": [0.0, 0.0, 0.0]}}}, "in_rev-vdW-DF2": {"apart": {"Ir(hfac)(CO)2*": "Ir to 5 Ir; C to 1 Ir (×3); O to 1 Ir"}, "along_the_path": {"before": {"eV_against_the_top_on_the_structures_mesh": -0.05, "parting_C8–H9_Å": 1.21, "bonded": "Ir to 5 Ir; C to 1 Ir; C to 2 Ir; H to 1 Ir"}, "top": {"eV_against_the_top_on_the_structures_mesh": 0.0, "parting_C8–H9_Å": 1.42, "bonded": "Ir to 5 Ir; C to 1 Ir; C to 2 Ir; H to 1 Ir"}, "after": {"eV_against_the_top_on_the_structures_mesh": -1.24, "parting_C8–H9_Å": 3.07, "bonded": "Ir to 5 Ir; C to 1 Ir; O to 1 Ir; C to 2 Ir; H to 2 Ir"}}, "at_the_top": {"bonds_to_the_slab_Å": {"Ir1–Ir(s)": [2.66, 2.7, 2.75, 2.76, 2.78], "C2–Ir(s)": [1.98], "C8–Ir(s)": [2.17, 2.22], "H9–Ir(s)": [1.67]}, "own_bonds_Å": {"Ir1–C2": 2.11, "C2–O3": 1.19, "Ir1–C4": 1.87, "C4–O5": 1.16, "O6–C7": 1.22, "C7–C8": 1.5, "C8–C10": 1.48, "Ir1–O11": 2.16, "C10–O11": 1.25, "C10–C12": 1.55, "C12–F13": 1.35, "C12–F14": 1.35, "C12–F15": 1.34, "C7–C16": 1.56, "C16–F17": 1.34, "C16–F18": 1.36, "C16–F19": 1.35}, "bader_charge_e": -0.61, "bader_charges_e": {"Ir1": 0.46, "C2": 0.78, "O3": -1.08, "C4": 0.94, "O5": -1.11, "O6": -1.08, "C7": 0.98, "C8": -0.23, "C10": 0.9, "O11": -1.04, "C12": 1.78, "F13": -0.63, "F14": -0.63, "F15": -0.62, "C16": 1.77, "F17": -0.62, "F18": -0.62, "F19": -0.61}, "work_function_eV": {"the_layer_alone": 4.73, "with_it": 5.32}, "wavenumbers_cm-1": "589i 31 46 51 65 77 78 83 93 98 105 116 126 127 143 160 163 181 212 240 252 269 300 322 370 389 428 432 461 465 474 481 495 503 505 555 578 599 653 684 709 734 776 833 1004 1062 1079 1093 1123 1132 1212 1224 1502 1601 1777 1894 1956", "to_the_nearest_spectators_Å": ["H9–H(l) 2.08", "O6–H(l) 2.18", "O6–H(l) 2.21"], "structure_Å": "Ir1 0.00 0.00 0.82; C2 -1.81 0.45 1.80; O3 -2.14 0.51 2.94; C4 0.90 1.23 1.90; O5 1.40 1.96 2.66; O6 -3.68 -3.57 2.28; C7 -2.60 -3.06 2.59; C8 -1.40 -3.05 1.69; H9 -1.44 -4.47 1.63; C10 -0.06 -2.74 2.22; O11 0.58 -1.68 2.05; C12 0.72 -3.78 3.07; F13 1.48 -4.58 2.28; F14 -0.14 -4.56 3.76; F15 1.54 -3.17 3.95; C16 -2.51 -2.51 4.04; F17 -3.51 -1.66 4.29; F18 -1.34 -1.90 4.31; F19 -2.63 -3.56 4.90; Ir(s) 0.34 -1.34 -1.50; Ir(s) -0.21 1.36 -1.45; Ir(s) 2.22 0.45 -0.79; Ir(s) -1.89 -1.82 -0.03; Ir(s) -2.48 0.87 -0.01; Ir(s) -1.31 -4.46 -0.03; H(l) -1.62 -6.37 2.46; H(l) -5.12 -2.12 1.54; H(l) -3.76 -5.74 1.88"}}, "notes": ["In RPBE the reactant lies above the free molecule at this structure, so barriers and rates from that state mean little there."], "doubts": ["Some of these results are doubtful; see the notes after them."], "notes_on_the_results": {"doubts": ["In rev-vdW-DF2 1 of 4 starts of Ir(hfac)(CO)2* on the clean face didn't stay as they were. The lowest of those became Ir(hfac)(CO)* + CO*, 0.40 eV below the given state, which may be short-lived."]}, "run_times": ["a search for a fragment's layers with the learned potential PET-MAD (240 atoms): 7,688 s on 16 vCPUs (Intel Xeon).", "anneals by molecular dynamics, and relaxations with a learned potential, and not DFT (160 atoms): 109 s on one shared H100.", "relaxations with a learned potential, and not DFT (160 atoms): 1 s on one shared H100.", "rev-vdW-DF2 relaxation of a slab in our DFT code, 4 runs (160 atoms): 364 to 693 s each on 16 vCPUs (AMD EPYC, Intel Xeon).", "rev-vdW-DF2 single point on a slab in our DFT code, with a search for lower electronic states, 4 runs (160 to 179 atoms): 87 to 1,508 s each on 16 vCPUs (AMD EPYC, Intel Xeon).", "a search for a fragment's poses with the learned potential PET-MAD (139 atoms): 3,022 s on 16 vCPUs (AMD EPYC).", "a search for a step's saddles with the learned potential PET-MAD, 2 runs (139 to 179 atoms): 2,935 to 3,722 s each on 16 vCPUs (AMD EPYC).", "a search for a fragment's poses among spectators with the learned potential PET-MAD (179 atoms): 2,840 s on 16 vCPUs (AMD EPYC).", "rev-vdW-DF2 search for a saddle and its ends in our DFT code, with the learned potential PET-MAD choosing the steps (179 atoms): 4,251 s on 16 vCPUs (Intel Xeon).", "r²SCAN+rVV10 single point on a slab in our DFT code, with a search for lower electronic states, 2 runs (160 to 179 atoms): 445 to 465 s each on 16 vCPUs (Intel Xeon).", "optB88-vdW single point on a slab in our DFT code, with a search for lower electronic states, 2 runs (160 to 179 atoms): 137 to 393 s each on 16 vCPUs (Intel Xeon).", "RPBE single point on a slab in our DFT code, with a search for lower electronic states, 2 runs (160 to 179 atoms): 177 to 324 s each on 16 vCPUs (Intel Xeon).", "rev-vdW-DF2 force constants of an adsorbate by finite differences in our DFT code, 4 runs (179 atoms): 1,296 to 1,924 s each on 16 vCPUs (AMD EPYC)."]}